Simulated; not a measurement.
{"formula": "FeRhNbO6", "space_group": "P4_2nm", "property": "dielectric response", "method": {"name": "PBEsol+U (U = 3.5 eV on Fe and 3.5 eV on Rh) perturbation theory, at 0 K, in its magnetic order", "program": "dft", "known_error": "In our tests of PBEsol on magnetic insulators, nearly all with a U, the electronic permittivity was typically 17% above the measured one (17 crystals, whose mean errors ran from 5 to 40%), and the static one typically 15% off, mostly too high, and at worst by about 43% (19, many measured at room temperature), but no tested crystal had a moment on a 4d or 5d metal."}, "notes": ["The indices and the reflectance, at normal incidence, hold well below the gap and above the vibrations, and the polarisability is by Clausius and Mossotti's relation. A single permittivity is a mean over directions, and the single index and the reflectance follow from the mean electronic permittivity. The principal indices are listed lowest first, and the birefringence is their spread.", "Tensors have x along a and y in the plane of a and b, and a Born tensor is that of the atom at its site's listed position, with a row for each direction of the field. An element's sites are numbered in the structure's order.", "The listed frequencies are harmonic, at Γ and transverse, with each degenerate set given once. Stability away from Γ wasn't calculated.", "The static permittivity is for a cell that keeps its shape, so it leaves out any part from a piezoelectric strain.", "The remaining notes are on the crystal's structure and ground state.", "r²SCAN+U can choose the wrong magnetic order, or give one to a crystal that really has none."], "caution": "Some of these results are doubtful; see the notes after them.", "structure": {"cell": {"a": 4.637, "c": 9.157}, "sites": [["Fe", "2a", 0, 0, 0], ["Rh", "2a", 0, 0, 0.3327], ["Nb", "2a", 0, 0, 0.6627], ["O", "4c", 0.1971, 0.1971, 0.1688], ["O", "4c", 0.1974, 0.1974, 0.502], ["O", "4c", 0.201, 0.201, 0.8291]], "relaxed_in": "r²SCAN+U (U = 2.5 eV on Fe)", "starting_structure": "a calculated one from the Alexandria database"}, "values": {"static_permittivity": 56.0, "electronic_permittivity": 16.1, "ionic_permittivity": 39.8, "refractive_index": 4.02, "principal_refractive_indices": [3.763, 4.139, 4.139], "birefringence": 0.376, "reflectance_below_the_gap": 0.362, "electronic_polarisability_Å3_per_formula_unit": 19.5, "static_permittivity_tensor": [[60.0, 0, 0], [0, 60.0, 0], [0, 0, 47.9]], "electronic_permittivity_tensor": [[17.1, 0, 0], [0, 17.1, 0], [0, 0, 14.2]], "born_charges_e": [{"site": "Fe", "mean": 4.54, "tensor": [[4.48, -0.44, 0], [-0.44, 4.48, 0], [0, 0, 4.66]]}, {"site": "Rh", "mean": 4.54, "tensor": [[4.67, -2.07, 0], [-2.07, 4.67, 0], [0, 0, 4.29]]}, {"site": "Nb", "mean": 9.1, "tensor": [[8.95, 0.05, 0], [0.05, 8.95, 0], [0, 0, 9.4]]}, {"site": "O1", "mean": -2.99, "tensor": [[-3.36, -1.71, 0.49], [-1.71, -3.36, 0.49], [0.55, 0.55, -2.25]]}, {"site": "O2", "mean": -2.86, "tensor": [[-2.3, -1.12, 0.53], [-1.12, -2.3, 0.53], [0.01, 0.01, -3.97]]}, {"site": "O3", "mean": -3.24, "tensor": [[-3.38, -2.46, -0.73], [-2.46, -3.38, -0.73], [-0.01, -0.01, -2.96]]}], "infrared_active_frequencies_cm-1": [78, 148, 188, 209, 215, 240, 272, 282, 300, 319, 377, 395, 399, 421, 453, 464, 520, 521, 596, 616, 635, 763], "permittivity_that_each_adds": [5.66, 0.43, 13.0, 7.98, 1.26, 0.09, 0.44, 1.17, 0.3, 1.17, 0.01, 2.34, 0.48, 0.23, 2.01, 0.05, 2.12, 0.35, 0.67, 0.1, 0.0, 0.0], "other_optical_frequencies_cm-1": [121, 155, 191, 215, 260, 276, 318, 361, 377, 397, 475, 601, 613, 644, 778], "highest_polar_longitudinal_frequency_cm-1": 763}, "ground_state": {"method": "r²SCAN+U", "program": "dft", "energy_above_hull_meV_per_atom": 88, "magnetic_order": "antiferromagnetic", "kind_of_order_is_decided_in_this_method": false}, "notes_on_the_results": {"notes": ["In r²SCAN+U the gap is under 0.3 eV, so the crystal was relaxed again in PBEsol+U, with a U of 3.5 eV on Fe and 3.5 eV on Rh. These results are for that crystal, and the structure that is given is the one from which it began. The new cell is 0.7% smaller, and its gap on the k-mesh is 0.20 eV.", "The k-mesh may be coarse for the vibrations. It wasn't refined further, since a small error in their forces would change the static permittivity by under 4%.", "The least direct gap is only 0.39 eV in PBEsol+U, whose gaps are usually too narrow, so the electronic permittivity and the figures that grow with it may be too large. In our tests r²SCAN's ε∞ was 7% above measurement in GaAs, but 29% in Cu₂O, whose band edge has d states.", "Of the 39.8 that the ions add to the mean permittivity, 13.0 comes from the vibration at 188 cm⁻¹ (kinetic energy 52% Nb, 31% O and 13% Rh), 7.98 from that at 209 cm⁻¹ (57% Nb, 24% O and 16% Rh) and 5.66 from that at 78 cm⁻¹ (64% Nb and 24% Fe). The polar vibrations' mean frequency, weighted by what each adds and taken over inverse squares, is 157 cm⁻¹.", "The lowest optical vibration's kinetic energy is 64% Nb and 24% Fe, and the highest one's 99% O.", "With so narrow a gap the electronic permittivity can be far off.", "The remaining notes are on the crystal's structure and ground state.", "The magnetic order is undecided, since the lowest states are too close to rank with confidence.", "The crystal has moments on Rh, which has no U, and in our tests on such compounds so narrow a gap in r²SCAN+U was typically a seventh of HSE06's.", "The ground state leaves out spin–orbit coupling, which is strong on Rh, and can change or remove the moments, and with them the order and any gap."]}, "run_times": {"this_property": ["PBEsol+U single point, 4 runs (36 atoms, 32 k-points, spin-polarised): 38 to 87 s each on 4 vCPUs (Intel Xeon), summing to 3.8 min.", "PBEsol+U single point, 2 runs (36 atoms, spin-polarised): 29 s (100 k-points) and 38 s (128 k-points) on 16 vCPUs (Intel Xeon).", "PBEsol+U search for the lowest filling of the orbitals (36 atoms, 9 k-points, spin-polarised, light settings): 3.8 min on 4 vCPUs (Intel Xeon).", "PBEsol+U relaxation (36 atoms, 75 k-points, spin-polarised, 6 steps): 40 s on 16 vCPUs (Intel Xeon).", "PBEsol+U single point with band energies, 2 runs (36 atoms, 100 k-points, spin-polarised): 25 s (bands at 16 k-points) and 71 s (bands at 35 k-points) on 16 vCPUs (Intel Xeon).", "PBEsol+U DFPT Γ-point phonons, permittivity and Born charges with their ground state (36 atoms, 100 k-points, further k-points of its own for the field's response, spin-polarised): 19 min on 16 vCPUs (Intel Xeon).", "Together these used 6.4 vCPU-hours."]}}